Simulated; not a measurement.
{"formula": "Ba5BiSbO2", "space_group": "P4/mmm", "property": "effective masses", "method": {"name": "r²SCAN+rVV10 without spin–orbit coupling or phonons, as the bare bands' conductivity masses, averaged over each edge's carriers at 300 K", "program": "The DFT code and BoltzTraP2 26.3.1", "known_error": "Without spin–orbit coupling, masses in compounds of Tl, Pb, Bi, Po or At can be far off, and in our tests on two lead chalcogenides were about four times the measured ones or more."}, "notes": ["A carrier's mass is the harmonic mean over directions.", "The distance to the next band is the least at one k-point, among the states within 0.1 eV of the edge.", "Spin–orbit coupling on its heavy atoms can change the masses markedly.", "The remaining notes are on the crystal's structure and ground state.", "The ground state's two gaps alone don't show whether spin–orbit coupling has inverted the bands.", "Without spin–orbit coupling, the gap in r²SCAN+rVV10 of a compound of Pb, Bi or Po can be far wider than the real one, as it is in PbTe and Bi₂Te₃.", "With spin–orbit coupling a gap in r²SCAN+rVV10 is usually too narrow, unless the bands are inverted, so it needn't be nearer the real one than the gap without."], "caution": "Some of these results are doubtful; see the notes after them.", "structure": {"cell": {"a": 5.344, "c": 10.566}, "sites": [["Ba", "1a", 0, 0, 0], ["Ba", "4i", 0, 0.5, 0.2788], ["Bi", "1d", 0.5, 0.5, 0.5], ["Sb", "1c", 0.5, 0.5, 0], ["O", "2g", 0, 0, 0.2408]], "relaxed_in": "r²SCAN+rVV10", "starting_structure": "a calculated one from the Alexandria database"}, "values": {"electron_mass_mₑ": 0.27, "electron_masses_by_direction_mₑ": {"in the ab plane": 0.49, "along c": 0.14}, "electron_density_of_states_mass_mₑ": 0.29, "effective_density_of_conduction_states_at_300_K_per_cm3": 3.9e+18, "conduction_bottom_at": "Γ", "distance_to_the_next_conduction_band_eV": 0.55, "hole_mass_mₑ": 0.32, "hole_masses_by_direction_mₑ": {"in the ab plane": 0.27, "along c": 0.53}, "hole_density_of_states_mass_mₑ": 0.56, "effective_density_of_valence_states_at_300_K_per_cm3": 1.1e+19, "valence_top_at": "Γ", "distance_to_the_next_valence_band_eV": 0.0}, "ground_state": {"method": "r²SCAN+rVV10", "program": "dft", "energy_above_hull_meV_per_atom": 54, "magnetic_order": "none"}, "notes_on_the_results": {"notes": ["Two bands meet at the valence top.", "Spin–orbit coupling may invert these bands, which would make these masses false."]}, "run_times": {"this_property": ["r²SCAN+rVV10 single point with band energies (9 atoms, 64 k-points, bands at 30 k-points): 19 s on 4 vCPUs (AMD EPYC).", "r²SCAN+rVV10 single point with band energies, 5 runs (9 atoms, 64 k-points): from 9 s (bands at 105 k-points) to 18 s (bands at 320 k-points) on 16 vCPUs (AMD EPYC), summing to 63 s.", "BoltzTraP2, band interpolation and Boltzmann transport (9 atoms, 4 bands, 369 irreducible k-points): 9 s on 4 vCPUs (AMD EPYC).", "Together these used 19 vCPU-minutes."]}}